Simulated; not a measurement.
{"formula": "CrPd5As", "space_group": "P4/mmm", "property": "core-level shift in X-ray photoemission", "of": {"line": "As 3d", "reference": "arsenic, in space group 166"}, "method": {"name": "r²SCAN without spin–orbit coupling, with a core electron lifted to the Fermi level on one atom in a supercell of 56 atoms, and the valence electrons relaxed (ΔSCF). Our own script subtracts the reference crystal's result", "program": "VASP 6.6.1", "known_error": "Our only tests on magnets were ten lines of Fe, Co, Ni, NiO, Co₃Sn₂S₂, CuBi₂O₄ and VN (to which r²SCAN gives moments), of which divalent Cu's lay 1.5 eV below the measured one, and the others from 0.7 below to 0.4 above, while in ionic oxides without moments most lines were about 1 eV too high."}, "notes": ["A positive shift is a higher binding energy than the reference's. The initial-state part is from the level's depth in the ground state, and the screening part is positive where the hole is screened less well than in the reference. Satellites, vibrations and surfaces are left out.", "The level's depth is from the crystal's own cell, and the screening part from two runs of the supercell with the same settings, with the hole and without. There the hole's atom is a species of its own, and the others may have softer PAW files.", "The reference was calculated at its measured structure.", "The remaining notes are on the crystal's structure and ground state.", "r²SCAN can give a metal moments that are too large, or that the real one lacks, and can choose the wrong order."], "caution": "Some of these results are doubtful; see the notes after them.", "structure": {"cell": {"a": 3.954, "c": 6.969}, "sites": [["Cr", "1a", 0, 0, 0], ["Pd", "1c", 0.5, 0.5, 0], ["Pd", "4i", 0, 0.5, 0.282], ["As", "1d", 0.5, 0.5, 0.5]], "relaxed_in": "r²SCAN", "starting_structure": "a calculated one from the Open Quantum Materials Database"}, "values": {"binding_energy_from_the_fermi_level_eV": 41.39, "binding_energy_shift_eV": -0.31, "initial_state_part_eV": -0.07, "screening_part_eV": -0.24, "counted_from": "the Fermi level", "reference_counted_from": "the Fermi level"}, "ground_state": {"method": "r²SCAN", "program": "our DFT code", "energy_above_hull_meV_per_atom": 0, "magnetic_order": "antiferromagnetic"}, "notes_on_the_results": {"notes": ["The spins were started in the crystal's antiferromagnetic order. The reference, arsenic, is calculated with no moments allowed, so any shift includes what the moments themselves do.", "In the supercell of the reference, arsenic, the hole raises the Fermi level by 0.2 eV, so these energies may all be too low by up to that much."]}, "run_times": {"this_property": ["VASP, r²SCAN ground state with its core levels, 2 runs: 33 s (2 atoms, 5,488 k-points) and 9.0 min (14 atoms, 392 k-points, spin-polarised) on 16 vCPUs (AMD EPYC).", "VASP, r²SCAN ΔSCF core-level binding energy from a ground state and a core-hole run, 2 runs: 2.6 min (32 atoms, 28 k-points) and 26 min (56 atoms, 36 k-points, spin-polarised) on 16 vCPUs.", "Together these used 10 vCPU-hours.", "Its runs, timed or not, include those on its reference."]}}